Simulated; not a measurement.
{"formula": "Sr2Au3Zn", "space_group": "Fmmm", "property": "electric field gradients and quadrupole couplings", "method": {"name": "r²SCAN", "program": "dft", "known_error": "These runs use's own PAW data, which differ from the ground state's."}, "notes": ["The gradients are for atoms at rest. Vzz is the tensor's principal value of largest size. A coupling is the size of eQVzz/h, for the isotope's tabulated quadrupole moment Q (Stone, IAEA, INDC(NDS)-0833, 2021). A site's number counts its element's sites in the structure's order.", "Spin–orbit coupling is left out, which can move the gradients at and beside Au. In our tests it moved some heavy elements' by next to nothing, and Bi's in Bi₂Se₃ by over half."], "caution": "Some of these results are doubtful; see the notes after them.", "values": {"sites": {"Sr1": {"Vzz_1e21_V_per_m2": -1.55, "asymmetry": 0.61, "isotope": "87Sr", "quadrupole_coupling_size_MHz": 11.4, "highest_NQR_line_MHz": 1.85}, "Sr2": {"Vzz_1e21_V_per_m2": -1.38, "asymmetry": 0.77, "isotope": "87Sr", "quadrupole_coupling_size_MHz": 10.2, "highest_NQR_line_MHz": 1.61}, "Au1": {"Vzz_1e21_V_per_m2": 23.9, "asymmetry": 0.06, "Vzz_axis": "along a", "isotope": "197Au", "quadrupole_coupling_size_MHz": 317, "highest_NQR_line_MHz": 158}, "Au2": {"Vzz_1e21_V_per_m2": 26.4, "asymmetry": 0.03, "Vzz_axis": "along a", "isotope": "197Au", "quadrupole_coupling_size_MHz": 349, "highest_NQR_line_MHz": 175}, "Zn": {"Vzz_1e21_V_per_m2": 8.64, "asymmetry": 0.0, "isotope": "67Zn", "quadrupole_coupling_size_MHz": 25.5, "highest_NQR_line_MHz": 7.65}}}, "structure": {"cell": {"a": 8.078, "b": 9.311, "c": 16.083}, "sites": [["Sr", "8f", 0.25, 0.25, 0.25], ["Sr", "8g", 0.2442, 0, 0], ["Au", "8i", 0, 0, 0.1736], ["Au", "16m", 0, 0.2383, 0.4132], ["Zn", "8i", 0, 0, 0.3334]], "relaxed_in": "r²SCAN", "starting_structure": "a calculated one from the Alexandria database"}, "ground_state": {"method": "r²SCAN", "program": "dft", "energy_above_hull_meV_per_atom": 1, "magnetic_order": "none"}, "notes_on_the_results": {"notes": ["By Löwdin's projections in the DFT code, Au1's d orbitals hold 9.74 electrons, and dxy + dx²−y² − (dxz + dyz)/2 − dz² is −0.02, with z along the axis of Vzz; Au2's d orbitals hold 9.74 electrons, and dxy + dx²−y² − (dxz + dyz)/2 − dz² is −0.02, with z along the axis of Vzz. These counts move charge from anions to cations, so they compare only between sites with like neighbours, and to about 0.03 electron. A positive imbalance makes Vzz more positive, but uneven p orbitals, which aren't counted, often outweigh it.", "The gradient at Au1 and Au2 is less sure than the known error says. Those of linear gold(I) were 11 to 38% too small, and those of square-planar gold(III) up to 1.9 mm/s off, most of all where the measured one is near zero.", "At Sr1, Sr2 and Zn, a coarser mesh of k-points may change the gradient by up to a quarter, or by 0.04 × 10²¹ V/m² where it is small."]}, "run_times": {"this_property": ["r²SCAN single point with electric field gradients (12 atoms, 720 k-points): 2.1 min on 4 vCPUs (Intel Xeon).", "r²SCAN single point with electric field gradients on a coarser k-mesh as a check (12 atoms, 288 k-points): 71 s on 4 vCPUs (Intel Xeon).", "r²SCAN single point (12 atoms, 288 k-points): 16 s on 16 vCPUs (AMD EPYC).", "Together these used 17 vCPU-minutes."]}}